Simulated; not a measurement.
{"formula": "Ag2Bi2O2SeS", "space_group": "P4mm", "property": "effective masses", "method": {"name": "r²SCAN without spin–orbit coupling or phonons, as the bare bands' conductivity masses, averaged over each edge's carriers at 300 K", "program": "The DFT code and BoltzTraP2 26.3.1", "known_error": "Without spin–orbit coupling, masses in compounds of Tl, Pb, Bi, Po or At can be far off, and in our tests on two lead chalcogenides were about four times the measured ones or more."}, "notes": ["A carrier's mass is the harmonic mean over directions.", "The distance to the next band is the least at one k-point, among the states within 0.1 eV of the edge.", "Spin–orbit coupling on its heavy atoms can change the masses markedly.", "Coordinates of k are in the reciprocal axes of the conventional cell.", "The remaining notes are on the crystal's structure and ground state.", "The ground state's two gaps alone don't show whether spin–orbit coupling has inverted the bands.", "r²SCAN puts Cu's and Ag's filled d levels too high, so such a compound's gap is typically 0.6 to 1.1 eV too narrow, and can close.", "With spin–orbit coupling a gap in r²SCAN is usually too narrow, unless the bands are inverted, so it needn't be nearer the real one than the gap without."], "structure": {"cell": {"a": 3.967, "c": 9.389}, "sites": [["Ag", "2c", 0.5, 0, 0], ["Bi", "1a", 0, 0, 0.356], ["Bi", "1b", 0.5, 0.5, 0.6194], ["O", "2c", 0.5, 0, 0.4865], ["Se", "1a", 0, 0, 0.7914], ["S", "1b", 0.5, 0.5, 0.1914]], "relaxed_in": "r²SCAN", "starting_structure": "a calculated one from the Open Quantum Materials Database"}, "values": {"electron_mass_mₑ": 0.26, "electron_masses_by_direction_mₑ": {"in the ab plane": 0.22, "along c": 0.41}, "electron_density_of_states_mass_mₑ": 0.25, "effective_density_of_conduction_states_at_300_K_per_cm3": 3.2e+18, "conduction_bottom_at": "Z", "distance_to_the_next_conduction_band_eV": 0.4, "hole_mass_mₑ": 0.61, "hole_masses_by_direction_mₑ": {"in the ab plane": 0.5, "along c": 1.1}, "hole_density_of_states_mass_mₑ": 2.1, "effective_density_of_valence_states_at_300_K_per_cm3": 7.6e+19, "valence_top_at": "near k = (0.19, 0.19, 0)", "distance_to_the_next_valence_band_eV": 0.6}, "ground_state": {"method": "r²SCAN", "program": "dft", "energy_above_hull_meV_per_atom": 6, "magnetic_order": "none"}, "run_times": {"this_property": ["r²SCAN single point with band energies (8 atoms, 144 k-points, bands at 50 k-points): 16 s on 4 vCPUs (AMD EPYC).", "r²SCAN single point with band energies, 5 runs (8 atoms, 144 k-points): from 13 s to 23 s (both of those: bands at 320 k-points) on 16 vCPUs (AMD EPYC), summing to 88 s.", "BoltzTraP2, band interpolation and Boltzmann transport (8 atoms, 4 bands, 704 irreducible k-points): 22 s on 4 vCPUs (AMD EPYC).", "Together these used 26 vCPU-minutes."]}}